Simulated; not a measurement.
{"formula": "NiRe2O8", "space_group": "C2/m", "property": "infrared spectrum", "method": {"name": "r²SCAN+U+rVV10 (U = 2.4 eV on Ni), from the harmonic vibrations at Γ and the Born charges, with those charges from Berry phases, and with the electronic permittivity in HSE06", "program": "dft", "known_error": "In our tests of r²SCAN on 200 measured infrared and Raman lines of 41 crystals, half of the frequencies were within 1.6% and nine in ten within 7%, soft ones worst, but no intensity was compared with a measurement; none of those tests was on a magnet."}, "notes": ["In our tests HSE06's electronic permittivity was 5% below the measured one in MnO, and 7 to 25% below PBEsol+U's in four oxides.", "By symmetry, the optical modes are 9Ag + 6Bg, seen in Raman spectra alone; and 6Au + 9Bu, seen in infrared spectra alone.", "Only a few kinds of bond are examined in naming a mode's motion, so it may also stretch others.", "The magnetic order has less symmetry than the atoms, and the modes are averaged over its domains, so any splitting that it causes is left out.", "The lines are at their harmonic, transverse frequencies. Stability away from Γ wasn't calculated. Intensities are areas, averaged over directions and for a mole of the formula as it's written. A relative one has the largest as 100, and is null where symmetry forbids the line. Brackets give the direction of the field that is absorbed. Only the main shares of the kinetic energy are given.", "The values leave out spin–orbit coupling.", "The remaining notes are on the crystal's structure and ground state.", "In our tests on oxides of divalent Mn or Ni, the gap in r²SCAN with a U was mostly too narrow, by up to 1.8 eV.", "r²SCAN+U+rVV10 can choose the wrong magnetic order, or give one to a crystal that really has none."], "caution": "Some of these results are doubtful; see the notes after them.", "structure": {"cell": {"a": 9.624, "b": 5.747, "c": 5.658, "beta": 91.65}, "sites": [["Ni", "2a", 0, 0, 0], ["Re", "4i", 0.3277, 0, 0.294], ["O", "4i", 0.1483, 0, 0.2579], ["O", "4i", 0.3623, 0, 0.5924], ["O", "8j", 0.1069, 0.2506, 0.8335]], "relaxed_in": "r²SCAN+U+rVV10 (U = 2.4 eV on Ni)", "starting_structure": "a calculated one from the Materials Project"}, "values": {"infrared_active_lines": 15, "strongest_line_cm-1": 952, "its_intensity_km_per_mol": 1576, "total_intensity_km_per_mol": 4791, "highest_polar_longitudinal_frequency_cm-1": 1039, "lines": [{"frequency_cm-1": 35, "symmetry": "Bg", "relative_intensity": null, "raman_active": true, "kinetic_energy": "O 77%, Re 23%", "motion": "turns ReO₄ groups"}, {"frequency_cm-1": 67, "symmetry": "Ag", "relative_intensity": null, "raman_active": true, "kinetic_energy": "Re 70%, O 30%", "motion": "shifts ReO₄ groups"}, {"frequency_cm-1": 97, "symmetry": "Bg", "relative_intensity": null, "raman_active": true, "kinetic_energy": "O 83%, Re 17%", "motion": "turns ReO₄ groups"}, {"frequency_cm-1": 119, "symmetry": "Ag", "relative_intensity": null, "raman_active": true, "kinetic_energy": "Re 78%, O 22%", "motion": "shifts ReO₄ groups"}, {"frequency_cm-1": 136, "symmetry": "Bg", "relative_intensity": null, "raman_active": true, "kinetic_energy": "O 62%, Re 38%"}, {"frequency_cm-1": 139, "symmetry": "Au (∥ b)", "relative_intensity": 0, "raman_active": false, "kinetic_energy": "O 100%", "motion": "turns ReO₄ groups"}, {"frequency_cm-1": 150, "symmetry": "Bu (⊥ b)", "relative_intensity": 0, "raman_active": false, "kinetic_energy": "O 85%", "motion": "turns ReO₄ groups"}, {"frequency_cm-1": 163, "symmetry": "Ag", "relative_intensity": null, "raman_active": true, "kinetic_energy": "O 84%, Re 16%", "motion": "turns ReO₄ groups"}, {"frequency_cm-1": 175, "symmetry": "Au (∥ b)", "relative_intensity": 0, "raman_active": false, "kinetic_energy": "O 93%", "motion": "turns ReO₄ groups"}, {"frequency_cm-1": 226, "symmetry": "Bu (⊥ b)", "relative_intensity": 3, "raman_active": false, "kinetic_energy": "Ni 68%, O 16%, Re 15%"}, {"frequency_cm-1": 234, "symmetry": "Bu (⊥ b)", "relative_intensity": 9, "raman_active": false, "kinetic_energy": "Ni 80%"}, {"frequency_cm-1": 237, "symmetry": "Au (∥ b)", "relative_intensity": 12, "raman_active": false, "kinetic_energy": "Ni 81%"}, {"frequency_cm-1": 306, "symmetry": "Bu (⊥ b)", "relative_intensity": 9, "raman_active": false, "kinetic_energy": "O 87%", "motion": "bends ReO₄ groups"}, {"frequency_cm-1": 323, "symmetry": "Au (∥ b)", "relative_intensity": 2, "raman_active": false, "kinetic_energy": "O 81%, Re 17%", "motion": "bends ReO₄ groups"}, {"frequency_cm-1": 326, "symmetry": "Bu (⊥ b)", "relative_intensity": 6, "raman_active": false, "kinetic_energy": "O 89%", "motion": "bends ReO₄ groups"}, {"frequency_cm-1": 331, "symmetry": "Bg", "relative_intensity": null, "raman_active": true, "kinetic_energy": "O 94%", "motion": "bends ReO₄ groups"}, {"frequency_cm-1": 336, "symmetry": "Ag", "relative_intensity": null, "raman_active": true, "kinetic_energy": "O 96%", "motion": "bends ReO₄ groups"}, {"frequency_cm-1": 350, "symmetry": "Au (∥ b)", "relative_intensity": 1, "raman_active": false, "kinetic_energy": "O 99%", "motion": "bends ReO₄ groups"}, {"frequency_cm-1": 353, "symmetry": "Bg", "relative_intensity": null, "raman_active": true, "kinetic_energy": "O 94%", "motion": "bends ReO₄ groups"}, {"frequency_cm-1": 357, "symmetry": "Ag", "relative_intensity": null, "raman_active": true, "kinetic_energy": "O 95%", "motion": "bends ReO₄ groups"}, {"frequency_cm-1": 393, "symmetry": "Ag", "relative_intensity": null, "raman_active": true, "kinetic_energy": "O 95%", "motion": "bends ReO₄ groups"}, {"frequency_cm-1": 395, "symmetry": "Bu (⊥ b)", "relative_intensity": 3, "raman_active": false, "kinetic_energy": "O 84%", "motion": "bends ReO₄ groups"}, {"frequency_cm-1": 916, "symmetry": "Ag", "relative_intensity": null, "raman_active": true, "kinetic_energy": "O 89%", "motion": "stretches Re–O antisymmetrically"}, {"frequency_cm-1": 933, "symmetry": "Bg", "relative_intensity": null, "raman_active": true, "kinetic_energy": "O 89%", "motion": "stretches Re–O antisymmetrically"}, {"frequency_cm-1": 934, "symmetry": "Bu (⊥ b)", "relative_intensity": 90, "raman_active": false, "kinetic_energy": "O 90%", "motion": "stretches Re–O antisymmetrically"}, {"frequency_cm-1": 952, "symmetry": "Au (∥ b)", "relative_intensity": 100, "raman_active": false, "kinetic_energy": "O 90%", "motion": "stretches Re–O antisymmetrically"}, {"frequency_cm-1": 961, "symmetry": "Bu (⊥ b)", "relative_intensity": 65, "raman_active": false, "kinetic_energy": "O 90%", "motion": "stretches Re–O antisymmetrically"}, {"frequency_cm-1": 964, "symmetry": "Ag", "relative_intensity": null, "raman_active": true, "kinetic_energy": "O 89%", "motion": "stretches Re–O antisymmetrically"}, {"frequency_cm-1": 1033, "symmetry": "Bu (⊥ b)", "relative_intensity": 2, "raman_active": false, "kinetic_energy": "O 100%", "motion": "stretches Re–O symmetrically"}, {"frequency_cm-1": 1040, "symmetry": "Ag", "relative_intensity": null, "raman_active": true, "kinetic_energy": "O 100%", "motion": "stretches Re–O symmetrically"}]}, "ground_state": {"method": "r²SCAN+U+rVV10", "program": "dft", "energy_above_hull_meV_per_atom": 0, "magnetic_order": "ferromagnetic", "kind_of_order_is_decided_in_this_method": false}, "notes_on_the_results": {"notes": ["The second strongest line, at 934 cm⁻¹, is 90% as strong as the strongest, so a small error could make them change places.", "The Born charges, as means over directions and each element's atoms, are 2.84 for Ni, 3.73 for Re and −1.29 for O. A line's dipole needn't follow from the mean Born charges, since their principal values run from −2.92 to −0.44 for O.", "The remaining notes are on the crystal's structure and ground state.", "The crystal's relaxation began in space group P-3 with 11 atoms in the primitive cell, and didn't keep that symmetry.", "The magnetic order is undecided, since an order that lay near or below parallel spins in rougher runs has no final run on this structure."]}, "run_times": {"this_property": ["r²SCAN+U+rVV10 finite-difference Γ-point phonons with their ground state (11 atoms, 4×4×4 k-mesh, spin-polarised): 3.4 min on 16 vCPUs (Intel Xeon).", "r²SCAN+U+rVV10 single point with Berry-phase polarisation, 34 runs (11 atoms, 4×4×4 k-mesh, spin-polarised): 8 to 14 s each on 16 vCPUs (AMD EPYC), summing to 6.3 min.", "HSE06 single point (11 atoms, 3×3×3 k-mesh, spin-polarised): 18 s on 16 vCPUs (AMD EPYC).", "HSE06 DFPT permittivity and Born charges with their ground state (11 atoms, 3×3×3 k-mesh, further k-points of its own for the field's response, spin-polarised): 2.9 min on 16 vCPUs (AMD EPYC).", "Together these used 3.4 vCPU-hours."]}}